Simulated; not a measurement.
{"formula": "C12H14CuN4O5", "space_group": "C2", "property": "lattice thermal conductivity", "of": {"temperature_K": 300}, "method": {"name": "the phonons' Boltzmann equation with three-phonon, four-phonon and isotope scattering but none by spins, and wave-like tunnelling between branches, on forces from r²SCAN+rVV10", "program": "The DFT code, phono3py 4.13 and FourPhonon 1.3, with our own scripts for the force constants", "known_error": "In our tests near 300 K, some in PBEsol, crystals that were too anharmonic for this method or had imaginary modes came out at 0.3 to 4 times the measured value."}, "notes": ["The forces are those of the antiferromagnetic state that was calculated, at 0 K. Heat that the spins carry is left out, and so is their scattering of phonons. That scattering would lower the lattice's part, above all where the spins are disordered. In our test at 300 K, MnF₂, MnO and MnTe, and NiO and Fe₂O₃ with a U, came out at 0.7 to 1.4 times their measured conductivities, but Cr₂O₃ at 3.4 times.", "An element's sites are numbered in the order in which the structure lists them.", "Wavevectors q are in the reciprocal axes of the conventional cell.", "The remaining notes are on the crystal's structure and ground state.", "r²SCAN binds monovalent Cu in oxides too weakly against divalent Cu and the metal, by about 0.1 eV for each Cu atom in our test against measurement. So it makes Cu₂O unstable against CuO and Cu, though the real one is stable.", "Without a U, the gap in r²SCAN+rVV10 of a compound with moments on an open d shell can be several times too narrow.", "r²SCAN+rVV10 can choose the wrong magnetic order, or give one to a crystal that really has none."], "caution": "Some of these results are doubtful; see the notes after them.", "values": {"conductivity_W_per_m_K": null}, "structure": {"cell": {"a": 16.596, "b": 6.108, "c": 6.791, "beta": 107.47}, "sites": [["Cu", "2a", 0, 0.0114, 0], ["C", "4c", 0.0052, 0.8362, 0.3897], ["C", "4c", 0.1588, 0.7835, 0.0741], ["C", "4c", 0.1732, 0.1149, 0.2432], ["C", "4c", 0.2029, 0.3912, 0.7129], ["C", "4c", 0.2416, 0.5832, 0.6679], ["C", "4c", 0.2432, 0.7377, 0.156], ["O", "2a", 0, 0.3767, 0], ["O", "4c", 0.0122, 0.012, 0.7129], ["O", "4c", 0.0286, 0.6616, 0.3305], ["N", "4c", 0.1197, 0.3572, 0.6368], ["N", "4c", 0.1228, 0.9699, 0.1138], ["H", "4c", 0.0082, 0.4734, 0.1185], ["H", "4c", 0.0826, 0.4661, 0.5364], ["H", "4c", 0.0916, 0.2222, 0.673], ["H", "4c", 0.1171, 0.6672, 0.972], ["H", "4c", 0.1427, 0.2625, 0.2731], ["H", "4c", 0.2042, 0.7073, 0.5667], ["H", "4c", 0.2319, 0.0846, 0.8814]], "relaxed_in": "r²SCAN+rVV10", "starting_structure": "a measured one from the Crystallography Open Database"}, "ground_state": {"method": "r²SCAN+rVV10", "program": "dft", "energy_above_hull_meV_per_atom": 169, "magnetic_order": "antiferromagnetic"}, "notes_on_the_results": {"notes": ["The conductivity isn't settled, since the calculation gives its phonons a mean width of 21.1% of their frequencies, counting none as over 100%, which is too wide for the method, whose limit is 8%. That width may be the method's error, since the crystal has stiff bonds, with phonons up to 3585 cm⁻¹, and where such bonds swing, as in a molecular ion, this method can overstate four-phonon scattering. Without four-phonon scattering, whose calculated rates are unsure once they are so high, the mean width would be 2.8%. The fitted force constants give no imaginary phonon.", "Much of the heat would pass by tunnelling between modes, which this method overestimates in a crystal of weakly bound layers, chains or molecules. The solution itself came to 1.56 W/(m K), as a mean over directions. That and the figures below may be far off, and count as no values. In our tests, crystals that were too anharmonic mostly came out at 0.4 to 0.9 times their measured conductivities, but CuI at 4 times. The force constants were fitted to the forces in 70 randomly displaced supercells, with Born charges found by perturbation theory with PBEsol+U, on the crystal as relaxed in that, with a U of 7 eV on Cu.", "By direction, the solution came to 1.46 W/(m K) along a, 1.92 along b and 1.15 along c, and its principal values are 1.08, 1.70 and 1.92. The lowest lies 20° from c. The lowest isn't settled, since much of it is tunnelling between modes, which this method overestimates across weakly bound layers or chains. The middle principal value, 1.70, may be too high, since 80% of it is tunnelling between modes, which this method overestimates across weakly bound chains or molecules.", "The heat capacity is 1.84 MJ/(m³ K). In displacements as large as classical thermal motion's, the cubic forces are 13% of the harmonic ones. The strongest bonds set that figure, which says little of a loosely held atom. Over all the modes, most of which carry little heat, the phonons' widths are on average 21.1% of their frequencies, and would be 2.8% without four-phonon scattering. Four-phonon collisions make 55% of the scattering of those that carry the heat.", "Half of the heat is carried by phonons below 43 cm⁻¹, and nine tenths below 201, in a spectrum that reaches 3585 and whose widest gap runs from 1701 to 3167. Half is carried by free paths of over 3.8 nm, in modes that hold 0.73% of the heat capacity. Half is carried by phonons that are faster than 2.0 km/s, and half by those that live longer than 1.4 ps. These medians follow whichever modes still carry the heat, so more scattering can raise them.", "By frequency, in steps of 25 cm⁻¹ from zero, the shares of the heat are 23, 31, 20, 6, 2, 2, 4, 2, 3 and 3%, with 4% above 250. By branch, counted from the lowest at each wavevector, the first 6 carry 31, 18, 24, 2, 2 and 2%, and the other 102 together 21%.", "These are the 8 modes with the largest shares of the heat on this mesh of 150 wavevectors, each with its number of equivalent wavevectors, its frequency, speed and lifetime, and their joint share: branch 1 at q = (1/3, 0, 0), ×2, 13 cm⁻¹, 1.9 km/s, 20 ps, 5.7%; branch 3 at q = (0, 1/5, 0), ×2, 42 cm⁻¹, 3.2 km/s, 3.7 ps, 5.4%; branch 1 at q = (0, 0, 1/5), ×2, 24 cm⁻¹, 2.4 km/s, 7.5 ps, 5.0%; branch 3 at q = (1/3, 1/5, 0), ×4, 55 cm⁻¹, 3.0 km/s, 2.4 ps, 4.7%; branch 2 at q = (1/3, 0, 0), ×2, 15 cm⁻¹, 2.2 km/s, 12 ps, 4.4%; branch 1 at q = (1/3, 0, −1/5), ×2, 24 cm⁻¹, 2.7 km/s, 4.5 ps, 3.7%; branch 2 at q = (1/3, 0, −1/5), ×2, 26 cm⁻¹, 2.7 km/s, 3.4 ps, 2.9%; branch 3 at q = (0, 0, 1/5), ×2, 55 cm⁻¹, 4.2 km/s, 1.4 ps, 2.9%. The modes nearest Γ also stand for the longer waves that the mesh misses, so their shares, and those of the lowest frequencies, depend on the mesh. The four-phonon rates are sampled at random, so the lifetime and share of a mode that is scattered mostly that way can be far off.", "It would be 40% higher without four-phonon scattering, the same with one isotope of each element, and the same by relaxation times, which treat every collision as resisting the flow. Tunnelling between modes gives 83% of it, or 1.3 W/(m K), which is left out of the shares of the heat above. Our own correction for the longest sound waves, which phono3py's mesh samples poorly, gives 3% of the conductivity. In grains of 100 nm, whose walls scatter every phonon, it is 1.54 W/(m K), or 99% as much. That includes 1.3 W/(m K) of tunnelling, which was calculated again with the walls' scattering added to the modes' widths. Of the heat in those grains, tunnelling aside, half is carried below 49 cm⁻¹ and nine tenths below 205, and the lowest three branches carry 71%. Tunnelling isn't calculated again for the mean values without four-phonon scattering and with one isotope of each element, but is held at 1.3 W/(m K).", "By the fitted force constants, the lowest optical mode at Γ is 77 cm⁻¹, with 50% of its kinetic energy on O (24% on O3 and 24% on O1), 33% on C and 12% on N; and the lowest mode of the waves that double the cell, at the zone-boundary point q = (1, 0, 0), is 32 cm⁻¹, moving the atoms mostly along c, with 31% of its kinetic energy on O (14% on O2 and 12% on O3), 28% on Cu, 21% on C and 16% on N. Under 40 cm⁻¹ the fit can be off by tens of cm⁻¹, and can hide a weak instability. A mode can be low because its atoms are heavy, so these shares needn't show which atom is held most loosely.", "At 300 K its phonons are strongly damped. Heat then also shifts their frequencies, which is left out, and can change the value by a third or more. The widths and the four-phonon share may be too high, and the conductivity too low, since the crystal has stiff bonds, with phonons up to 3585 cm⁻¹, and where such bonds swing, as in a molecular ion, this method can overstate four-phonon scattering. Hydrogen's zero-point motion is large, and its effect on the force constants is left out. In our test, r²SCAN gave LiH 1.5 times its measured conductivity, and NaH 3 times a pressed pellet's.", "In its harmonic spectrum, by frozen waves, a mode at Γ or on the zone's boundary is too soft, beside the calculation's noise, to be sure of its frequency or that it's real."]}, "run_times": {"this_property": ["Drawing of randomly displaced supercells: 16 s on 4 vCPUs (AMD EPYC).", "r²SCAN+rVV10 single point, 74 runs (spin-polarised): from 24 s (216 atoms, 4 k-points) to 3.3 min (360 atoms, 2×2×2 k-mesh) on 16 vCPUs (AMD EPYC), summing to 91 min.", "PBEsol+U single point, 2 runs (72 atoms, 25 k-points, spin-polarised): 20 to 30 s each on 16 vCPUs (AMD EPYC).", "PBEsol+U search for the lowest filling of the orbitals (72 atoms, 9 k-points, spin-polarised, light settings): 20 s on 16 vCPUs (AMD EPYC).", "PBEsol+U relaxation, 2 runs (72 atoms, spin-polarised): 81 s (72 k-points, 2 steps) and 3.3 min (25 k-points, 11 steps) on 16 vCPUs (AMD EPYC).", "PBEsol+U single point with band energies, 2 runs (72 atoms, 72 k-points, spin-polarised): 97 s (bands at 41 k-points) and 2.1 min (bands at 56 k-points) on 16 vCPUs (AMD EPYC).", "PBEsol+U DFPT permittivity and Born charges with their ground state (72 atoms, 36 k-points, further k-points of its own for the field's response, spin-polarised): 3.1 min on 16 vCPUs (AMD EPYC).", "phono3py and FourPhonon, phonon Boltzmann transport with three-phonon scattering and randomly sampled four-phonon processes, after a fit of force constants to given forces (36 atoms, 150 three-phonon q-points): 31 min on 32 vCPUs (Intel Xeon).", "Together these used 44 vCPU-hours."]}}